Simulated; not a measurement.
{"formula": "InCl2F", "space_group": "Immm", "property": "effective masses", "method": {"name": "r²SCAN+rVV10 without spin–orbit coupling or phonons, as the bare bands' conductivity masses, averaged over each edge's carriers at 300 K", "program": "The DFT code and BoltzTraP2 26.3.1", "known_error": "We have no test on bands as narrow as its holes', whose masses depend strongly on the functional, and whose real carriers often hop as small polarons, while in our tests the electrons' masses of 12 semiconductors were 8% off HSE06's."}, "notes": ["The layers lie in the ab plane.", "A carrier's mass is the harmonic mean over directions.", "The distance to the next band is the least at one k-point, among the states within 0.1 eV of the edge.", "Coordinates of k are in the reciprocal axes of the conventional cell.", "The remaining notes are on the crystal's structure and ground state.", "The gap of a halide in r²SCAN+rVV10 is typically 25 to 35% too narrow, by our tests."], "caution": "Some of these results are doubtful; see the notes after them.", "structure": {"cell": {"a": 3.649, "b": 4.182, "c": 11.602}, "sites": [["In", "2a", 0, 0, 0], ["Cl", "4j", 0.5, 0, 0.1489], ["F", "2d", 0.5, 0, 0.5]], "relaxed_in": "r²SCAN+rVV10", "starting_structure": "a calculated one from the Alexandria database"}, "values": {"electron_mass_mₑ": 0.43, "electron_masses_by_direction_mₑ": {"along a": 0.32, "along c": 0.52, "along b": 0.53}, "electron_mass_within_layers_mₑ": 0.4, "electron_density_of_states_mass_mₑ": 0.44, "effective_density_of_conduction_states_at_300_K_per_cm3": 7.2e+18, "conduction_bottom_at": "Γ", "distance_to_the_next_conduction_band_eV": 3.95, "hole_mass_mₑ": 3.4, "hole_masses_by_direction_mₑ": {"along c": 1.8, "along a": 5.6, "along b": 6.9}, "hole_mass_within_layers_mₑ": 6.2, "hole_density_of_states_mass_mₑ": 12, "effective_density_of_valence_states_at_300_K_per_cm3": 1.1e+21, "valence_top_at": "zone-boundary point k = (0, 0, 1)", "distance_to_the_next_valence_band_eV": 0.06}, "ground_state": {"method": "r²SCAN+rVV10", "program": "dft", "energy_above_hull_meV_per_atom": 4, "magnetic_order": "none"}, "notes_on_the_results": {"notes": ["HSE06 puts the valence top near k = (0.27, 0.22, 0), so the holes' masses may differ from these."]}, "run_times": {"this_property": ["r²SCAN+rVV10 single point with band energies, 6 runs (4 atoms, 120 k-points): from 4 s (bands at 110 k-points) to 7 s (bands at 320 k-points) on 4 vCPUs (AMD EPYC), summing to 33 s.", "BoltzTraP2, band interpolation and Boltzmann transport (4 atoms, 4 bands, 624 irreducible k-points): 8 s on 4 vCPUs (Intel Xeon).", "Together these used 2.7 vCPU-minutes."]}}